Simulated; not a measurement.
{"formula": "AgNbO3", "space_group": "R3c", "property": "Bader charges", "method": {"name": "r²SCAN, with Bader's analysis of the density", "program": "our DFT code", "known_error": "In our tests on over 100 crystals, our DFT code's and VASP's mean charges of an element differed by 0.01 e in the median, and by about 0.3 e at most, in perchlorates, where our DFT code's match a calculation with all the electrons."}, "notes": ["A Bader charge is not an oxidation state: in a salt it's usually smaller, and in an alloy it also counts how the atoms share the space.", "Our own script averages the atoms' charges, and gives any maximum of the density on a bond between two like atoms of a non-metal or metalloid to those atoms.", "The remaining notes are on the crystal's structure and ground state.", "r²SCAN puts Cu's and Ag's filled d levels too high, so such a compound's gap is typically 0.8 to 1.5 eV too narrow, and can close."], "values": {"mean_charges_e": {"Ag": 0.72, "Nb": 2.87, "O": -1.2}, "mean_basin_volumes_Å3": {"Ag": 16.6, "Nb": 9.0, "O": 11.9}}, "structure": {"cell": {"a": 5.537, "c": 13.865}, "sites": [["Ag", "6a", 0, 0, 0], ["Nb", "6a", 0, 0, 0.2445], ["O", "18b", 0.001, 0.437, 0.0098]], "relaxed_in": "r²SCAN", "starting_structure": "a calculated one from the Alexandria database"}, "ground_state": {"method": "r²SCAN", "program": "our DFT code", "energy_above_hull_meV_per_atom": 15, "magnetic_order": "none"}, "notes_on_the_results": {"notes": ["The remaining notes are on the crystal's structure and ground state.", "The crystal lies 15 meV per atom above another structure of this formula, one built by analogy in space group C2/m."]}, "run_times": {"this_property": ["Our DFT code, r²SCAN single point with Bader charges (10 atoms, 7×7×7 k-mesh): 21 s on 4 vCPUs (Intel Xeon)."]}}